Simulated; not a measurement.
{"step": "Ir(CH2CHCH2)3* → Ir(CH2CHCH2)2(CH2CHCH)* + H*", "covered_by": "NH*, 9 in the cell, or 5.6 a nm²", "face": "Ir(111)", "about": "Part of a network of reactions for the thermal atomic layer deposition of Ir on itself. The slab was cut from the crystal at rev-vdW-DF2's lattice (a = 3.859 Å), and is 11.1 Å thick, with its lowest 67% of atoms held. In rev-vdW-DF2's tests of this slab with Cl, CO and an adatom, a finer k-mesh than the energies' moved an energy of adsorption by up to 0.02 eV (1.0%), a wider cell (where the site was the same) by 0.05 eV (2.3%), and more held layers by 0.06 eV (2.9%), where the percentages are of those energies' mean size.", "method": "Plane-wave PAW DFT in our DFT code. rev-vdW-DF2 made the structures and vibrations, from starts that learned potentials proposed, and r²SCAN+rVV10, optB88-vdW and RPBE are single points on those structures. optB88-vdW is close kin to rev-vdW-DF2, so their agreement shows little. RPBE has no dispersion, so it binds large fragments too weakly, to the slab and to each other. A star marks what is adsorbed. Energies are electronic, with no zero-point energy unless they say so. PET-MAD ran with D3 dispersion. The slab is Ir150, with its lowest 100 atoms held, in a cell of 1.61 nm² by 32.5 Å, with a dipole correction. Its k-mesh is 2×2 shifted for structures and 3×3 shifted for energies, which are extrapolated from a Gaussian smearing of 0.2 eV. Each energy had a search for lower electronic states. rev-vdW-DF2's also tested for a magnet, and the other methods have spin only where it found one. In a bond or a structure the slab's atoms are marked (s) and the layer's (l), and z is from the slab's highest atom under the layer alone. Atoms count as bonded within 1.22 times the sum of their covalent radii plus 0.1 Å, and hollows of different stacking aren't told apart. Wavenumbers are with the slab held still, so by the reduced mass the stretch of a bond to one of its atoms is too low, by up to about half where that atom is much the lighter. The layer is held still too, so the stretch of a heavy atom's bond to one of its light atoms can be several times too low. The layer's copies are spectators, and whatever the equation names is added to them. Every structure has that same count, which stay whole on the slab but are arranged anew, and its energy is taken against the layer alone, as its own search arranged it, which needn't be the lowest way. What is added can squeeze the spectators into the rest of a small cell, which can cost more than on a wide face at this coverage. Only a metal atom that is added, bare or in a complex, may bond to spectators, and not if one of its ligands is their like. Any other bond to one counts as another species, and so as another step. Whether such a layer would form, or last at a process's temperature, isn't tested here. Each reactant and product is at its lowest found, in a cell of its own with the whole layer. But Ir(CH2CHCH2)3* was sought by landing the free molecule, so a lower form may lie behind a barrier. A path may pass through such a form, and the values still count from the given one.", "the_layer_alone_in_rev-vdW-DF2": {"copies_by_their_bonds": {"N to 3 Ir": 9}}, "search": "The learned potential PET-MAD began 18 scans and 40 guesses with the bonds half made, tried tops in 80 further arrangements of the spectators, and refined the lowest. A further search put DFT's top on the clean face among the spectators. DFT tried only the lowest few paths, and a lower one may exist. Moves between sites, of the spectators too, are taken to be faster than the step.", "known_errors": ["Against 15 barriers of small molecules on Ru, Rh, Ir and NiAl, derived from measurements (three are those of functionals that match molecular beams, one of them RPBE), the mean absolute error was 0.41 eV (46% of the mean size) in rev-vdW-DF2, 0.50 (55%) in r²SCAN+rVV10, 0.35 (39%) in optB88-vdW and 0.16 (18%) in RPBE. On average rev-vdW-DF2 put the 7 from the gas 0.56 eV (77%) too low, the 5 splittings on the surface 0.29 eV (31%) too low and the 3 recombinations 0.28 eV (22%) too high. In rev-vdW-DF2, 29 differences between them of over 0.2 eV (0.87 on average) were 58% off, and 86% had the right sign. So rev-vdW-DF2 missed our pass mark (0.2 eV and 25%, with differences under 50% off and 85% right in sign). RPBE met it. Trends between faces are barely tested. No measured case had a halogen, a precursor or a large ligand, or was on Mo or a silicide.", "In all 26 whole reactions that were checked against tabulated enthalpies (of metal halides, carbonyls and RuO₄), all four methods put the way from the gaseous precursor to the film too far uphill, by a mean 1.6 to 1.9 eV a molecule (47% to 57% of the mean size). Their spread doesn't show this error, and how it's shared among the steps is unknown.", "That check is of clean faces. Among spectators only two values were checked, water's binding among O on Ru and CO's barrier to burning among O on Rh (with 0.44 of a layer, against the measured 0.5), and the mean absolute error was 0.18 eV (20% of the mean size) in rev-vdW-DF2, 0.33 (37%) in r²SCAN+rVV10, 0.18 (21%) in optB88-vdW and 0.27 (30%) in RPBE. These are too few for a pass.", "A lower arrangement may exist. A fragment that is no step's reactant has seldom had such a start.", "Of 161 random states and tops on covered faces, a search twice as long from another seed found one lower by over 0.1 eV for 29 (18%), by 1.12 eV at most, and only a higher one for 25. It found one for 1 of the 2 that had none.", "In 14 random cases with no spin in the narrower cells, VASP's r²SCAN+rVV10 gave the saddles' heights over their two ends within 0.008 eV of this program's on average (1.0% of their mean size), and 0.04 eV at worst."], "outcome": "The top is a saddle that was converged on DFT's forces, with a negative curvature along its mode. DFT relaxations from its two sides gave the structures before and after it. Those could stop at 0.05 eV/Å, so either may be a shelf and no true minimum.", "top_above_the_reactants_eV": {"covered": {"rev-vdW-DF2": 0.78, "r²SCAN+rVV10": 0.68, "optB88-vdW": 0.89, "RPBE": 1.26, "range": "0.58 eV, 64% of their mean size (0.21 eV without RPBE)"}, "clean": {"rev-vdW-DF2": 0.33, "r²SCAN+rVV10": 0.24, "optB88-vdW": 0.4, "RPBE": 0.85}}, "top_above_the_free_molecule_eV": {"covered": {"rev-vdW-DF2": 0.0, "r²SCAN+rVV10": -0.27, "optB88-vdW": -0.07, "RPBE": 1.61, "range": "1.88 eV, 386% of their mean size (0.27 eV without RPBE)", "signs": "differ, but only by RPBE's"}, "clean": {"rev-vdW-DF2": -1.14, "r²SCAN+rVV10": -1.56, "optB88-vdW": -1.13, "RPBE": 0.9}}, "rise_of_the_top_from_the_clean_face_eV": {"rev-vdW-DF2": 1.14, "r²SCAN+rVV10": 1.29, "optB88-vdW": 1.07, "RPBE": 0.71, "range": "0.58 eV, 55% of their mean size (0.22 eV without RPBE)", "signs": "agree"}, "rates": {"about": "By transition-state theory, at kT/h over the highest in free energy of the top and the two sides, with no tunnelling, diffusion or count of equivalent paths. Where two fragments meet, a constant is per site, and is to be multiplied by both coverages. The adsorbate's atoms vibrate harmonically on a rigid slab, with imaginary modes and those under 50 cm⁻¹ raised to that, which understates the entropy of what is loosely bound. They leave out the layer's own vibrations and the entropy of its arrangements. The products apart have no energy here, so no rise to them is counted.", "°C": [200, 300, 400], "forward": {"rev-vdW-DF2_zero_point_change_to_the_top_eV": -0.17, "rev-vdW-DF2_prefactor_over_the_top_at_300_°C_per_s": "2.8e+12", "log10_rate_constant_per_s": {"rev-vdW-DF2": [6.0, 7.2, 8.0], "r²SCAN+rVV10": [7.0, 8.0, 8.7], "optB88-vdW": [4.8, 6.2, 7.2], "RPBE": [0.8, 2.9, 4.4], "range": [6.2, 5.1, 4.3], "range_without_RPBE": [2.2, 1.8, 1.5]}}, "from_the_gas": {"about": "Of an ideal gas that is trapped at every collision, and then either leaves or takes this step, on 15 sites a nm². It assumes a free way to where the path begins, which may be a ready hole in the layer, so the real chance may be orders of magnitude lower.", "collisions_per_site_and_s_at_10_Pa": [4500.0, 4100.0, 3800.0], "log10_chance_per_collision_if_the_way_in_is_free": {"rev-vdW-DF2": [-4.2, -4.2, -4.2], "r²SCAN+rVV10": [-1.3, -1.8, -2.2], "optB88-vdW": [-3.5, -3.6, -3.7], "RPBE": [-21.3, -18.4, -16.3], "range": [20.0, 16.6, 14.1], "range_without_RPBE": [2.9, 2.4, 2.0]}}}, "in_rev-vdW-DF2": {"apart": {"Ir(CH2CHCH2)3*": "it lies clear of the slab"}, "along_the_path": {"before": {"eV_against_the_top_on_the_structures_mesh": -0.75, "parting_C15–H16_Å": 1.09, "bonded": "it lies clear of the slab"}, "top": {"eV_against_the_top_on_the_structures_mesh": 0.0, "parting_C15–H16_Å": 1.58, "bonded": "C to 1 Ir; H to 1 Ir"}, "after": {"eV_against_the_top_on_the_structures_mesh": -0.49, "parting_C15–H16_Å": 2.8, "bonded": "C to 1 Ir; H to 2 Ir"}}, "at_the_top": {"bonds_to_the_slab_Å": {"C15–Ir(s)": [2.1], "H16–Ir(s)": [1.68]}, "own_bonds_Å": {"Ir1–C2": 2.18, "Ir1–C5": 2.13, "C2–C5": 1.43, "Ir1–C7": 2.22, "C5–C7": 1.42, "Ir1–C10": 2.17, "Ir1–C13": 2.17, "C10–C13": 1.44, "Ir1–C15": 2.44, "C13–C15": 1.42, "Ir1–C18": 2.21, "Ir1–C21": 2.16, "C18–C21": 1.42, "Ir1–C23": 2.25, "C21–C23": 1.42}, "bader_charge_e": -0.07, "bader_charges_e": {"Ir1": 0.57, "C2": -0.1, "C5": -0.07, "C7": -0.13, "C10": -0.12, "C13": -0.07, "C15": -0.22, "C18": -0.13, "C21": -0.06, "C23": -0.15}, "work_function_eV": {"the_layer_alone": 3.59, "with_it": 3.46}, "wavenumbers_cm-1": "867i 26 32 48 60 86 102 125 163 183 202 225 260 301 320 335 361 387 397 411 423 475 563 577 585 663 777 789 791 796 814 858 888 906 913 917 924 930 940 948 955 959 984 1002 1008 1137 1164 1168 1184 1207 1212 1214 1373 1376 1382 1445 1448 1453 1463 1470 1631 2977 2999 3005 3008 3018 3033 3041 3044 3060 3079 3083 3084 3093 3106", "to_the_nearest_spectators_Å": ["H19–H(l) 2.24", "H14–H(l) 2.33", "H8–H(l) 2.58"], "structure_Å": "Ir1 0.00 0.00 4.07; C2 0.85 0.87 5.88; H3 0.38 1.85 6.06; H4 0.95 0.24 6.76; C5 1.83 0.76 4.84; H6 2.63 0.02 4.90; C7 1.59 1.49 3.64; H8 2.22 1.31 2.76; H9 1.17 2.50 3.70; C10 0.85 -1.99 4.28; H11 0.06 -2.72 4.48; H12 1.73 -2.09 4.92; C13 1.04 -1.53 2.93; H14 2.03 -1.21 2.58; C15 -0.08 -1.40 2.08; H16 -0.69 -0.20 1.27; H17 -0.95 -1.99 2.35; C18 -2.03 -0.79 4.46; H19 -2.47 -1.07 3.50; H20 -2.14 -1.52 5.27; C21 -1.94 0.59 4.81; H22 -1.94 0.90 5.85; C23 -1.63 1.52 3.77; H24 -2.05 1.37 2.77; H25 -1.44 2.56 4.04; Ir(s) -0.01 -1.06 0.00; H(l) -4.06 -1.88 2.16; H(l) 4.13 -0.30 2.15; H(l) 4.08 2.99 2.15"}}, "notes": ["Ir(CH2CHCH2)3* is bound differently on the clean face (C to 1 Ir (×2)), so the two faces' values are of unlike states.", "In RPBE the reactant lies above the free molecule at this structure, so barriers and rates from that state mean little there."], "run_times": ["a search for a fragment's layers with the learned potential PET-MAD (200 atoms): 5,851 s on 16 vCPUs (AMD EPYC).", "anneals by molecular dynamics, and relaxations with a learned potential, and not DFT (168 atoms): 184 s on one shared H100.", "relaxations with a learned potential, and not DFT (168 atoms): 2 s on one shared H100.", "rev-vdW-DF2 relaxation of a slab in our DFT code, 4 runs (168 atoms): 226 to 295 s each on 16 vCPUs (AMD EPYC).", "a run of our DFT code that needed more memory, 3 runs (168 to 193 atoms): 299 to 557 s each on 16 vCPUs (AMD EPYC, Intel Xeon).", "rev-vdW-DF2 single point on a slab in our DFT code, with a search for lower electronic states, 3 runs (168 to 193 atoms): 1,032 to 1,170 s each on 32 vCPUs (AMD EPYC).", "a search for a fragment's poses with the learned potential PET-MAD (175 atoms): 2,022 s on 16 vCPUs (AMD EPYC).", "a search for a step's saddles with the learned potential PET-MAD, 3 runs (175 to 193 atoms): 732 to 3,480 s each on 16 vCPUs (AMD EPYC, Intel Xeon).", "a search for a fragment's poses among spectators with the learned potential PET-MAD (193 atoms): 667 s on 16 vCPUs (AMD EPYC).", "rev-vdW-DF2 search for a saddle and its ends in our DFT code, with the learned potential PET-MAD choosing the steps, 2 runs (193 atoms): 2,680 to 6,733 s each on 16 vCPUs (AMD EPYC, Intel Xeon).", "r²SCAN+rVV10 single point on a slab in our DFT code, with a search for lower electronic states, 2 runs (168 to 193 atoms): 865 to 1,098 s each on 16 vCPUs (AMD EPYC, Intel Xeon).", "optB88-vdW single point on a slab in our DFT code, with a search for lower electronic states, 2 runs (168 to 193 atoms): 313 to 417 s each on 16 vCPUs (AMD EPYC).", "RPBE single point on a slab in our DFT code, with a search for lower electronic states, 2 runs (168 to 193 atoms): 285 to 319 s each on 16 vCPUs (AMD EPYC, Intel Xeon).", "rev-vdW-DF2 single point on a slab in our DFT code, with a search for lower electronic states (168 atoms): 105 s on 16 vCPUs (AMD EPYC).", "rev-vdW-DF2 force constants of an adsorbate by finite differences in our DFT code, 5 runs (193 atoms): 2,050 to 3,664 s each on 16 vCPUs (AMD EPYC, Intel Xeon)."]}